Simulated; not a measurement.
{"property": "formation energy and charge levels of a defect in a 2D semiconductor or insulator", "host": "monolayer ZrSe₂ (1T)", "formula": "ZrSe2", "defect": "an adatom of Ag", "symbol": "Ag_ad", "series": ["Adatoms on monolayer ZrSe₂, with what is put in changing", "Monolayers with Ag as an adatom, with the host changing"], "method": "Plane-wave PAW DFT in our DFT code, on a free-standing monolayer that repeats only in its plane, with no symmetry and no vibrations. r²SCAN+rVV10 made 77 rough relaxations in a cell of 36 sites at one k-point, from different sites, remade bonds, random moves and net spins, and from the lowest neutral shapes among 120 relaxations in a learned potential. The search had no starts from the learned potential PET-MAD. In 3,051 other cases its starts gave a neutral form over 0.1 eV (4% of a typical gap) below the other first starts' in 1.0%, and such a form of another defect in 2.4%. That test covered only neutral states. r²SCAN+rVV10 relaxed the lowest few at each charge in the main cell of 108 sites at Γ, and HSE06, which has no dispersion here, relaxed the lowest few of those, and each charge's shape at the next. r²SCAN+rVV10 also tried HSE06's lowest. rev-vdW-DF2 relaxed only r²SCAN+rVV10's lowest, or failing that HSE06's. Each of these three functionals has its own lattice, which is held. Forces were brought under 0.025 eV/Å. The charges from −2 to +2 were tried. The screened hybrid is a single point on HSE06's structure. It is r²SCAN with a share of exact exchange that follows the sheet's calculated screening, from 7% at short range to 100% at long range. Spin–orbit coupling is only in the values that name it, which are single points with any moment along the normal. Each listed charge's lowest state in the main cell was tested by our DFT code's search for lower electronic states. A charged cell is corrected to a lone defect by our own form of the dielectric-slab correction (after Komsa and others, Phys. Rev. X 4, 031044), with r²SCAN+rVV10's static polarisabilities and the far atoms' potentials.", "lab_check_and_known_error": "This kind missed its lab check for levels, sites and ionisation energies, and passed it for the type of doping. The levels were measured by tunnelling in Mo and W dichalcogenides on substrates, while these sheets are free, and are themselves uncertain by 0.1 to 0.35 eV. With spin–orbit shifts added, HSE06's one-electron levels missed 21 measured depths by 0.30 eV on average (14% of the gap, against a mark of 10%), mostly by being shallower, and ordered 87% of clearly different pairs rightly. Its charge transition levels missed 12 by 0.29 eV (15%), the screened hybrid's by 0.27 (14%), and both ordered only 55% rightly. HSE06 had the measured type of doping in 24 of 26 cases, and the site, shape or spin in 10 of 14, some of them measured on thicker crystals, and two hosts' ionisation energies missed by 3% on average. Before doubtful measurements were set aside those were 25 of 29, 10 of 15 and, for three hosts, 6%. No formation energy was checked against a measurement. In r²SCAN+rVV10, and mostly in Mo and W dichalcogenides, a cell about twice as large moved formation energies and levels by 0.02 eV on average (under 1% of the mean energy or gap), though a shallow carrier's can move by 0.2. In that functional VASP repeated 49 formation energies to 0.02 eV on average (0.7% of their mean size), and 99 levels to under 0.01 eV (0.3% of the gap). In 59 cases from across this kind, a search with three times the starts found an HSE06 state that was over 0.1 eV lower (4% of a typical gap) at 10 of 195 charges, by up to 0.85 eV, though at none in a Mo or W dichalcogenide.", "definitions": "A defect counts as named while its guests stay near their sites and no other atom leaves its own by most of a bond. Other defects of the same atoms, such as swaps, weren't searched in full. Charge transition levels are thermodynamic, between the lowest shapes and spins found at each charge, and include the weakly screened energy of charging a sheet in vacuum. Of the band gaps, only the screened hybrid's and G₀W₀'s have that energy too, so a level just beyond another method's edge (a negative depth) can be inside a free sheet's gap. The screened hybrid's depths can be a few tenths of an eV too large, as its gap is mostly wider than G₀W₀'s and lacks spin–orbit coupling. A substrate or a dielectric would narrow the gap, and make donors and acceptors shallower. A carrier spreads over the cell if its mean weight on the outer half of the atoms is over 60% of that on all. A charge that is only such a carrier isn't counted, and a method that doesn't hold a charge has no value for its levels. A defect that is positive at mid-gap acts as a donor, and one that is negative as an acceptor, while a neutral one may still be a deep trap. There two charges are given where a level lies within 0.1 eV, and a neutral defect's spread carrier counts as given up. The screening length is 2π times the in-plane polarisability. One-electron levels are Kohn–Sham eigenvalues above that method's valence band, aligned by the far atoms with no charge correction. They're among the ten bands on either side of the last filled one, less those that spread over the cell. Without spin or spin–orbit coupling each holds two electrons. HSE06's solid reservoirs have r²SCAN+rVV10's cells, which are scaled to its own minimum unless they hold layers, chains or molecules. In a limit that is rich in one of the host's elements, the monolayer sets the other's, and no further compound is considered. A method in which the monolayer is unstable against its elements has no such limits. Heights count from the bent sheet, and nearest atoms are in Å from the defect's middle, with z along the normal. Moments are Hirshfeld's. A small v is a vacancy.", "notes": ["At the charge +2, r²SCAN+rVV10 didn't hold a further hole at the defect.", "At the charge -1, HSE06 didn't hold a further electron at the defect.", "At the charge -2, r²SCAN+rVV10 didn't hold a further electron at the defect."], "host_values": {"lattice_constants_Å": {"HSE06": [3.792], "r²SCAN+rVV10": [3.793], "rev-vdW-DF2": [3.777]}, "bonds_in_HSE06_Å": {"Zr–Se": [2.69]}, "band_gap_eV": {"HSE06": 1.21, "screened hybrid": 1.82, "r²SCAN+rVV10": 0.84, "rev-vdW-DF2": 0.46, "r²SCAN+rVV10 with spin–orbit coupling": 0.69, "G₀W₀ from r²SCAN, on HSE06's structure": 1.74}, "valence_band_from_the_vacuum_eV": {"HSE06": -6.18, "screened hybrid": -6.5, "r²SCAN+rVV10": -5.99, "rev-vdW-DF2": -5.76, "r²SCAN+rVV10 with spin–orbit coupling": -5.83}, "static_screening_length_in_r²SCAN+rVV10_Å": 169.1, "carriers_trapped_by_the_perfect_sheet": {"about": "In the same cells and methods, the sheet with no defect was searched for a pair of holes or of electrons that traps itself, from joined atoms and broken bonds, and in HSE06 for a single carrier, from a few distortions. A positive depth means that they are lower trapped than in the band, and a negative one that the state is metastable. No barrier to trapping was calculated, and none of this was checked against a measurement.", "states": [{"carriers": "two holes", "structure_in_HSE06": "Of the host's atoms, these have drawn together: Se–Se from 3.79 to 2.39 Å. Of the host's atoms, these have drawn apart: Se–Zr from 2.69 to 3.69 Å (×2). The sheet bends by 0.3 Å across the cell.", "transition": "(+2/0)", "above_the_valence_band_eV": {"HSE06": -0.48, "screened hybrid": -0.25, "r²SCAN+rVV10": -0.73}}]}, "formation_energy_eV_per_formula_unit": {"HSE06": -4.71, "r²SCAN+rVV10": -4.49, "rev-vdW-DF2": -3.9}}, "formation_energy_when_neutral_eV": {"caution": "Some of these results are doubtful; see the notes after them.", "from fcc Ag": {"HSE06": 1.09, "r²SCAN+rVV10": 1.35, "rev-vdW-DF2": 1.15}, "notes_on_the_results": {"caution": ["A carrier spreads over the cell, so this value depends on the cell's size. In r²SCAN+rVV10 it moves by +0.06 eV from Γ to the zone's boundary."]}}, "energy_released_as_the_free_neutral_atom_joins_the_sheet_eV": {"HSE06": 1.29, "r²SCAN+rVV10": 1.82, "rev-vdW-DF2": 1.61}, "charge_with_the_Fermi_level_at_mid_gap": {"HSE06": "+1", "screened hybrid": "+1", "r²SCAN+rVV10": "+1", "rev-vdW-DF2": "+1"}, "charges_stable_within_the_gap": {"HSE06": [1, 0], "screened hybrid": [1, 0]}, "charge_transition_levels": [{"transition": "(+1/0)", "caution": "Some of these results are doubtful; see the notes after them.", "from_the_vacuum_eV": {"HSE06": -5.18, "screened hybrid": -5.21, "r²SCAN+rVV10": -5.32, "rev-vdW-DF2": -5.47, "r²SCAN+rVV10 with spin–orbit coupling": -5.32}, "above_the_valence_band_eV": {"HSE06": 1.0, "screened hybrid": 1.29, "r²SCAN+rVV10": 0.67, "rev-vdW-DF2": 0.29, "r²SCAN+rVV10 with spin–orbit coupling": 0.52}, "below_the_conduction_band_eV": {"HSE06": 0.21, "screened hybrid": 0.53, "r²SCAN+rVV10": 0.17, "rev-vdW-DF2": 0.16, "r²SCAN+rVV10 with spin–orbit coupling": 0.17}, "notes_on_the_results": {"caution": ["A carrier spreads over the cell, so this is a shallow, band-like level whose depth is mostly set by the cell's size, above all in the screened hybrid. In r²SCAN+rVV10 it moves by +0.05 eV from Γ to the zone's boundary."]}}], "agreement_of_the_methods": "HSE06, r²SCAN+rVV10 and rev-vdW-DF2 agree on the sign of the formation energy from the elements, and span 0.26 eV, or 19% of the largest. HSE06, screened hybrid, r²SCAN+rVV10 and rev-vdW-DF2 agree on its charge at mid-gap. From the vacuum, the 4 functionals' (+1/0) levels span 0.29 eV, or 24% of HSE06's gap.", "states": [{"charge": 1, "method": "HSE06", "net_spin_μB": 0, "structure": "One Ag lies 1.50 Å beyond the sheet's outer plane of atoms, in line with a site of Zr along the normal, with 3 Se at 2.68 Å and 1 Zr at 3.16 Å.", "Bader_charges_e": ["Ag +0.47"], "one_electron_levels_in_the_gap_eV": {"HSE06": [], "r²SCAN+rVV10 with spin–orbit coupling": []}, "charge_correction_eV": 0.5, "nearest_atoms": ["Ag 0.00 0.00 3.02", "Se 1.92 -1.11 1.53", "Se 0.00 2.22 1.53", "Se -1.93 -1.11 1.53", "Zr 0.00 0.00 -0.13"], "next_states_found": [{"higher_by_eV": {"HSE06": 0.06}, "net_spin_μB": 0, "structure": "One Ag lies 1.31 Å beyond the sheet's outer plane of atoms, in line with a site of Se on the sheet's far side along the normal, with 3 Se at 2.63 Å and 3 Zr at 3.62 Å."}]}, {"charge": 0, "method": "HSE06", "net_spin_μB": 1, "structure": "One Ag lies 1.47 Å beyond the sheet's outer plane of atoms, in line with a site of Zr along the normal, with 3 Se at 2.67 Å and 1 Zr at 3.10 Å.", "Bader_charges_e": ["Ag +0.44"], "electrons_spread_over_the_cell": 1, "one_electron_levels_in_the_gap_eV": {"HSE06": [], "r²SCAN+rVV10 with spin–orbit coupling": []}, "nearest_atoms": ["Ag 0.00 0.00 3.00", "Se 0.00 2.24 1.55", "Se 1.94 -1.12 1.55", "Se -1.94 -1.12 1.55", "Zr 0.00 0.00 -0.10"], "next_states_found": [{"higher_by_eV": {"HSE06": 0.06}, "net_spin_μB": 1, "structure": "One Ag lies 1.17 Å beyond the sheet's outer plane of atoms, in line with a site of Se on the sheet's far side along the normal, with 3 Se at 2.59 Å and 3 Zr at 3.49 Å."}]}], "lowest_neutral_shapes_of_the_search": [{"method": "r²SCAN+rVV10, roughly, in the small cell", "above_the_lowest_eV": 0.0, "net_spin_μB": 1, "structure": "One Ag lies 0.99 Å beyond the sheet's outer plane of atoms, in line with a site of Se on the sheet's far side along the normal, with 3 Se at 2.54 Å and 3 Zr at 3.32, 3.35 and 3.37 Å."}, {"method": "r²SCAN+rVV10, roughly, in the small cell", "above_the_lowest_eV": 0.01, "net_spin_μB": 1, "structure": "One Ag lies 1.39 Å beyond the sheet's outer plane of atoms, in line with a site of Zr along the normal, with 3 Se at 2.63 Å and 1 Zr at 3.02 Å."}], "run_times": ["r²SCAN+rVV10 single point in our DFT code (36 atoms): 15 s on 4 vCPUs (AMD EPYC).", "r²SCAN+rVV10 rough relaxations of the search, up to eight in turn, in our DFT code, 15 runs (37 atoms): 29 to 2,570 s each on 4 vCPUs (AMD EPYC 9755).", "relaxations with a learned potential, and not DFT (37 atoms): 6 s on one shared H100.", "r²SCAN+rVV10 single point in our DFT code, 4 runs (108 to 109 atoms): 42 to 255 s each on 16 vCPUs (AMD EPYC, AMD EPYC 9755).", "r²SCAN+rVV10 relaxation in our DFT code, 12 runs (109 atoms): 153 to 761 s each on 16 vCPUs (AMD EPYC 9755, Intel Xeon 6975P-C, Intel Xeon Platinum 8375C).", "HSE06 single point in our DFT code (108 atoms): 16 s on one H200.", "HSE06 relaxation in our DFT code, 7 runs (109 atoms): 15 to 37 s each on one H100.", "HSE06 search for a lower electronic state in our DFT code, 4 runs (109 atoms): 52 to 71 s each on one H100.", "r²SCAN+rVV10 search for a lower electronic state in our DFT code, 4 runs (109 atoms): 470 to 770 s each on 16 vCPUs (AMD EPYC 9755).", "screened hybrid single point in our DFT code (108 atoms): 32 s on one H200.", "screened hybrid single point with a search for a lower electronic state in our DFT code, 2 runs (109 atoms): 56 to 185 s each on one H100.", "rev-vdW-DF2 single point in our DFT code (108 atoms): 57 s on 16 vCPUs (AMD EPYC).", "rev-vdW-DF2 relaxation with a search for a lower electronic state in our DFT code, 2 runs (109 atoms): 176 to 446 s each on 16 vCPUs (AMD EPYC 9755).", "r²SCAN+rVV10 spin–orbit single point in our DFT code (108 atoms): 15 s on one H200.", "r²SCAN+rVV10 spin–orbit single point with a search for a lower electronic state in our DFT code, 2 runs (109 atoms): 23 to 50 s each on one H100."]}